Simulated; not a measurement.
{"formula": "SrPt5Si2", "space_group": "Immm", "property": "Bader charges", "method": {"name": "r²SCAN, with Bader's analysis of the density", "program": "our DFT code", "known_error": "In our tests on over 100 crystals, our DFT code's and VASP's mean charges of an element differed by 0.01 e in the median, and by about 0.3 e at most, in perchlorates, where our DFT code's match a calculation with all the electrons."}, "notes": ["Sites are numbered by element in the order of the structure's list, and are given only where an element's atoms differ by 0.05 e or more.", "A Bader charge is not an oxidation state: in a salt it's usually smaller, and in an alloy it also counts how the atoms share the space.", "Our own script averages the atoms' charges, and gives any maximum of the density on a bond between two like atoms of a non-metal or metalloid to those atoms.", "Electrons between the atoms, as in an electride, count as an atom's unless the density has a maximum there.", "The values leave out spin–orbit coupling."], "structure": {"cell": {"a": 3.939, "b": 7.023, "c": 9.865}, "sites": [["Sr", "2a", 0, 0, 0], ["Pt", "2d", 0.5, 0, 0.5], ["Pt", "8l", 0, 0.1972, 0.3466], ["Si", "4j", 0.5, 0, 0.2583]], "relaxed_in": "r²SCAN", "starting_structure": "a calculated one from the Alexandria database"}, "values": {"mean_charges_e": {"Sr": 1.43, "Pt": -0.83, "Si": 1.37}, "charges_of_unlike_sites_e": {"Pt1": -0.77, "Pt2": -0.85}, "mean_basin_volumes_Å3": {"Sr": 16.8, "Pt": 20.2, "Si": 9.4}}, "ground_state": {"method": "r²SCAN", "program": "our DFT code", "energy_above_hull_meV_per_atom": 4, "magnetic_order": "none"}, "run_times": {"this_property": ["Our DFT code, r²SCAN single point with Bader charges (8 atoms, 640 k-points): 20 s on 4 vCPUs (AMD EPYC 9R45)."]}}